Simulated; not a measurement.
{"formula": "BaHgSe2", "space_group": "Pmc2_1", "property": "relaxed structure and ground state", "method": {"name": "rev-vdW-DF2", "program": "VASP 6.6.1", "in_general": "The crystal is relaxed with density functional theory in VASP, a plane-wave PAW code, using rev-vdW-DF2, a nonlocal van der Waals functional, with spin. DFT starts from a learned potential's guess (PET-MAD or PET-OMat) where that lies near the starting structure, and from the starting structure too where the guess goes far. A few collinear magnetic orders are tried wherever a moment survives, and the relaxation keeps the starting symmetry unless such an order lowers it. All this is at 0 K, for perfectly ordered crystals, without zero-point energy, spin–orbit coupling or a Hubbard U. VASP gives the energies, forces and stresses, and our own optimiser moves the atoms and the cell, with the stress corrected for the finite cutoff."}, "values": {"volume_Å3_per_atom": 31.17, "density_g_per_cm3": 6.6, "formation_energy_eV_per_atom": -1.184, "band_gap_eV": 0.83, "least_direct_gap_eV": 0.88, "magnetic_order": "none"}, "structure": {"cell": {"a": 4.387, "b": 14.931, "c": 7.613}, "sites": [["Ba", "2a", 0, 0.1014, 0], ["Ba", "2a", 0, 0.3916, 0.3211], ["Hg", "2b", 0.5, 0.1441, 0.5071], ["Hg", "2b", 0.5, 0.3517, 0.8417], ["Se", "2a", 0, 0.2287, 0.6259], ["Se", "2b", 0.5, 0.0158, 0.2743], ["Se", "2b", 0.5, 0.259, 0.1166], ["Se", "2b", 0.5, 0.4717, 0.6107]], "relaxed_in": "rev-vdW-DF2", "starting_structure": "a measured one from the Crystallography Open Database", "before_relaxation": {"space_group": "Pmc2_1", "cell": {"a": 4.358, "b": 14.881, "c": 7.59}, "sites": [["Ba", "2a", 0, 0.1017, 0], ["Ba", "2a", 0, 0.3917, 0.322], ["Hg", "2b", 0.5, 0.1423, 0.5058], ["Hg", "2b", 0.5, 0.3504, 0.8371], ["Se", "2a", 0, 0.2247, 0.6183], ["Se", "2b", 0.5, 0.0166, 0.2766], ["Se", "2b", 0.5, 0.2608, 0.1106], ["Se", "2b", 0.5, 0.4703, 0.612]]}}, "measured": ["Measured at 153 K: a = 4.358 Å, b = 14.881 Å and c = 7.590 Å (Li et al., Journal of the American Chemical Society, 2016; COD 4125072). The relaxed volume is 1.3% larger. In the measured cell, the relaxed fractional coordinates put every atom within 0.08 Å of its measured place."], "notes_on_the_results": {"notes": ["Relaxed BaHgSe₂: space group Pmc2_1, 16 atoms in the primitive cell, 31.17 Å³ per atom, 6.60 g/cm³", "Neighbours: Ba1 has 7 Se (4 at 3.29, 2 at 3.34 and 1 at 3.42 Å). Ba2 has 7 Se at 3.33 to 3.40 Å. Hg1 has 4 Se (1 at 2.61, 2 at 2.69 and 1 at 3.14 Å) [HgSe₄, with angles of 83, 98, 109 and 125°; 1 more Se at 3.43 Å]. Hg2 has 5 Se (2 at 2.51, 2 at 3.30 and 1 at 3.34 Å, the nearest two 168° apart). Se1 has 4 Hg (2 at 2.69 and 2 at 3.30 Å, the nearest two 109° apart) and 2 Ba at 3.36 and 3.42 Å. Se2 and Se4 have 2 Hg (1 at 2.51 to 2.61 and 1 at 3.14 to 3.34 Å) and 4 Ba at 3.29 to 3.40 Å. Se3 has 1 Hg at 2.51 Å and 4 Ba at 3.34 Å.", "Formation energy: −1.184 eV per atom, from bcc Ba (space group Im-3m), β-Hg (space group I4/mmm; rev-vdW-DF2 puts this form 18 meV per atom lower than α-Hg) and trigonal Se (space group P3_121).", "Magnetism: no moments survive from a start with parallel spins.", "Band gap (rev-vdW-DF2): 0.83 eV, indirect, from a point near k = (0.03, 0, 0) to the zone-boundary point k = (0, 0.5, 0). At their nearest, the two edges' k-points lie 0.22 Å⁻¹ apart. The least direct gap is 0.88 eV, at the zone-boundary point k = (0, 0.5, 0). Here k is in the reciprocal axes of the conventional cell."]}, "run_times": {"this_calculation": ["VASP, rev-vdW-DF2 single point, 2 runs (16 atoms): 71 s (12 k-points, spin-polarised, light settings) and 2.3 min (48 k-points) on 32 vCPUs (AMD EPYC).", "The learned potential PET-OMat, finite-difference Hessian to precondition DFT's relaxation (16 atoms): 11 s on 4 vCPUs (AMD EPYC).", "VASP, rev-vdW-DF2 relaxation (16 atoms, 12 k-points, 4 steps): 3.2 min on 32 vCPUs (AMD EPYC).", "VASP, rev-vdW-DF2 single point with band energies (16 atoms, 48 k-points, bands at 101 k-points): 5.6 min on 32 vCPUs (AMD EPYC).", "Together these used 6.6 vCPU-hours."]}}